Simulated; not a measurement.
{"step": "AlH2* → AlH* + H*", "face": "Al₃Ta(110)", "about": "Part of a network of reactions for the thermal atomic layer deposition of Al3Ta on itself. The slab was cut from the crystal at rev-vdW-DF2's lattice (a = 3.846, c = 8.550 Å), and is 8.1 Å thick, with its lowest 57% of atoms held and Al outermost. In rev-vdW-DF2 it had the lowest surface energy of 23 endings of 9 low-index faces that aren't polar, each in its smallest cell, at chemical potentials midway between those of the film's equilibria with its two neighbouring solids. In rev-vdW-DF2's tests of this slab with Cl, CO and an adatom, a finer k-mesh than the energies' moved an energy of adsorption by up to 0.01 eV (0.7%), a wider cell (where the site was the same) by 0.01 eV (0.6%), and more held layers by 0.04 eV (2.3%), where the percentages are of those energies' mean size.", "method": "Plane-wave PAW DFT in our DFT code. rev-vdW-DF2 made the structures and vibrations, from starts that learned potentials proposed, and r²SCAN+rVV10, optB88-vdW and RPBE are single points on those structures. optB88-vdW is close kin to rev-vdW-DF2, so their agreement shows little, and RPBE has no dispersion, so it binds large fragments too weakly. A star marks what is adsorbed. Each fragment is alone in its cell on a clean face, where a film that grows is crowded and rough. Energies are electronic, with no zero-point energy unless they say so. The slab is Al66Ta18, with its lowest 48 atoms held, in a cell of 1.40 nm² by 25 Å, with a dipole correction. Its k-mesh is 2×2 shifted for structures and 3×3 for energies, which are extrapolated from a Gaussian smearing of 0.2 eV. Each energy had a search for lower electronic states. rev-vdW-DF2's also tested for a magnet, and the other methods have spin only where it found one. Wavenumbers are with the slab held still, so by the reduced mass the stretch of a bond to one of its atoms is too low, by up to about half where that atom is much the lighter. Reactants and products are each at their lowest found, and apart, from runs that aren't among those timed here. Atoms count as bonded within 1.22 times the sum of their covalent radii plus 0.1 Å, and hollows of different stacking aren't told apart.", "search": "The learned potential PET-MAD began 18 scans and 40 guesses with the bonds half made, and refined the lowest, which it also tried at 24 other places. Another learned potential climbed from 32 copies of the lowest tops. DFT tried 3 of the lowest paths, and a lower one may exist. Moves between sites and conformers are taken to be faster than the step. One calculator jumped between all these structures, which is the likely cause of any warning on its trajectory's energy.", "known_errors": ["Against 15 barriers of small molecules on Ru, Rh, Ir and NiAl, derived from measurements (three are those of functionals that match molecular beams, one of them RPBE), the mean absolute error was 0.41 eV (46% of the mean size) in rev-vdW-DF2, 0.50 (55%) in r²SCAN+rVV10, 0.35 (39%) in optB88-vdW and 0.16 (18%) in RPBE. On average rev-vdW-DF2 put the 7 from the gas 0.56 eV (77%) too low, the 5 splittings on the surface 0.29 eV (31%) too low and the 3 recombinations 0.28 eV (22%) too high. In rev-vdW-DF2, 29 differences between them of over 0.2 eV (0.87 on average) were 58% off, and 86% had the right sign. So rev-vdW-DF2 missed our pass mark (0.2 eV and 25%, with differences under 50% off and 85% right in sign). RPBE met it. Trends between faces are barely tested. No measured case had a halogen, a precursor or a large ligand, or was on Mo or a silicide.", "In all 26 whole reactions that were checked against tabulated enthalpies (of metal halides, carbonyls and RuO₄), all four methods put the way from the gaseous precursor to the film too far uphill, by a mean 1.6 to 1.9 eV a molecule (47% to 57% of the mean size). Their spread doesn't show this error, and how it's shared among the steps is unknown.", "A random 162 steps were searched again on PET-MAD alone, about three times as hard and from another seed. In rev-vdW-DF2 its top was over 0.1 eV lower (about 14% of a typical barrier) in 24, and that much higher in 11. Only 10 of the lower ones were converged saddles that lead to the products, and those were at most 0.5 eV lower.", "As a test of the program alone, VASP made r²SCAN+rVV10 single points on the same structures for 1099 steps of smaller fragments without spin. Its barriers differed from our DFT code's by a mean 0.004 eV (0.6% of their mean size), and by at most 0.03."], "outcome": "The top is a saddle that was converged on DFT's forces, with a negative curvature along its mode. DFT relaxations from its two sides gave the structures before and after it. Those could stop at 0.05 eV/Å, so either may be a shelf and no true minimum.", "top_above_the_reactants_eV": {"rev-vdW-DF2": 0.44, "r²SCAN+rVV10": 0.48, "optB88-vdW": 0.47, "RPBE": 0.45, "range": "0.04 eV, 9% of their mean size (0.04 eV without RPBE)"}, "reaction_energy_eV": {"rev-vdW-DF2": 0.62, "r²SCAN+rVV10": 0.78, "optB88-vdW": 0.63, "RPBE": 0.61, "range": "0.17 eV, 26% of their mean size (0.16 eV without RPBE)", "signs": "agree"}, "rates": {"about": "By transition-state theory, at kT/h over the highest in free energy of the top and the two sides, with no tunnelling, diffusion or count of equivalent paths. Where two fragments meet, a constant is per site, and is to be multiplied by both coverages. The adsorbate's atoms vibrate harmonically on a rigid slab, with imaginary modes and those under 50 cm⁻¹ raised to that, which understates the entropy of what is loosely bound.", "°C": [200, 300, 400], "forward": {"rev-vdW-DF2_zero_point_change_to_the_top_eV": -0.07, "rev-vdW-DF2_prefactor_over_the_top_at_300_°C_per_s": "7.5e+12", "log10_rate_constant_per_s": {"rev-vdW-DF2": [6.8, 7.9, 8.8], "r²SCAN+rVV10": [5.2, 6.6, 7.6], "optB88-vdW": [6.7, 7.9, 8.7], "RPBE": [6.9, 8.0, 8.8], "range": [1.7, 1.4, 1.2], "range_without_RPBE": [1.6, 1.3, 1.2]}}, "backward": "In every method its free energy only falls, so it's at the theory's ceiling of kT/h, about 1e13 per s."}, "in_rev-vdW-DF2": {"apart": {"AlH2*": "Al to 3 Al and 1 Ta; H to 1 Al", "AlH*": "Al to 5 Al; H to 1 Al", "H*": "H to 2 Al"}, "along_the_path": {"before": {"eV_against_the_top_on_the_structures_mesh": -0.42, "parting_Al1–H3_Å": 1.79, "bonded": "Al to 3 Al and 1 Ta; H to 1 Al"}, "top": {"eV_against_the_top_on_the_structures_mesh": 0.0, "parting_Al1–H3_Å": 2.34, "bonded": "Al to 4 Al and 1 Ta; H to 2 Al"}, "after": {"eV_against_the_top_on_the_structures_mesh": 0.0, "parting_Al1–H3_Å": 2.72, "bonded": "Al to 4 Al and 1 Ta; H to 2 Al"}}, "at_the_top": {"bonds_to_the_slab_Å": {"Al1–Ta(s)": [2.58], "Al1–Al(s)": [2.79, 2.8, 3.02, 3.03], "H3–Al(s)": [1.86, 1.88]}, "own_bonds_Å": {"Al1–H2": 1.59}, "bader_charge_e": -0.6, "bader_charges_e": {"Al1": 0.95, "H2": -0.69, "H3": -0.86}, "work_function_eV": {"clean": 4.01, "with_it": 4.16}, "d_band_centre_of_the_bonded_atoms_when_clean_eV": 0.47, "largest_move_of_a_slab_atom_Å": 0.15, "wavenumbers_cm-1": "22 83 294 336 370 504 524 1067 1865", "structure_Å": "Al1 0.00 0.00 1.32; H2 0.01 0.10 2.90; H3 0.00 -2.34 1.33; Ta(s) -0.02 0.15 -1.26; Al(s) 1.36 -2.11 0.09; Al(s) -1.40 2.33 -0.01; Al(s) -1.39 -2.10 0.09; Al(s) 1.36 2.34 -0.01"}}, "notes": ["In rev-vdW-DF2, r²SCAN+rVV10, optB88-vdW, RPBE the top lies below the reactants or the products, so the barrier is only the rise to the higher of those."], "doubts": ["Some of these results are doubtful; see the notes after them."], "notes_on_the_results": {"doubts": ["On a rigid slab the saddle has no imaginary mode, so its lowest one is left out of the rates.", "The minimum just after the top lies 0.25 eV below the products apart, so the way back from there is that much higher."]}, "run_times": ["a search for a fragment's poses with the learned potential PET-MAD (87 atoms): 206 s on 16 vCPUs (Intel Xeon).", "a search for a step's saddles with the learned potential PET-MAD (87 atoms): 992 s on 16 vCPUs (Intel Xeon).", "rev-vdW-DF2 search for a saddle and its ends in our DFT code, with the learned potential PET-MAD choosing the steps (87 atoms): 721 s on 16 vCPUs (AMD EPYC).", "rev-vdW-DF2 relaxation of a slab in our DFT code (84 atoms): 35 s on 16 vCPUs (AMD EPYC).", "rev-vdW-DF2 single point on a slab in our DFT code, with a search for lower electronic states, 3 runs (84 to 87 atoms): 18 to 725 s each on 16 vCPUs (AMD EPYC, Intel Xeon).", "r²SCAN+rVV10 single point on a slab in our DFT code, with a search for lower electronic states, 2 runs (84 to 87 atoms): 126 to 188 s each on 16 vCPUs (AMD EPYC, Intel Xeon).", "optB88-vdW single point on a slab in our DFT code, with a search for lower electronic states, 2 runs (84 to 87 atoms): 29 to 52 s each on 16 vCPUs (AMD EPYC).", "RPBE single point on a slab in our DFT code, with a search for lower electronic states, 2 runs (84 to 87 atoms): 28 to 34 s each on 16 vCPUs (AMD EPYC).", "searches for saddles and their ends with a learned potential, and not DFT (87 atoms): 19 s on one shared H100.", "rev-vdW-DF2 force constants of an adsorbate by finite differences in our DFT code (87 atoms): 221 s on 16 vCPUs (AMD EPYC)."]}